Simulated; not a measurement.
{"film": "amorphous SiOₓ with x = 1.5", "gas": "H₂O", "method": "Plane-wave PAW DFT in VASP 6.6.1, at Γ, in fixed periodic cells with one neutral molecule or atom of the gas. The learned potential PET-MAD-S 1.6, with D3, proposed the sites and paths, and chose the optimiser's steps. Any structure here was then relaxed on r²SCAN+rVV10's own forces, with a cutoff of 400 eV and VASP's standard PAW datasets for most non-metals. Those settings also gave the vibrations, and leave multiple bonds such as N₂'s about 1% too long. Energies are single points at those structures, with more accurate datasets and a cutoff of 600 eV, in r²SCAN+rVV10, rev-vdW-DF2, PBE0-D3(BJ) and r²SCAN. The last lacks long-range dispersion, and any of them may prefer another site or path than the first's. Spin is assumed to be absent. Energies have no zero-point or thermal term, unless they say so.", "cells": "The film is modelled by 5 periodic cells, with no surface, which were chosen from 12 for a low energy and a wide gap. Each was built from chosen groups, with no dangling bond, by Wooten, Winer and Weaire's bond switching on our own rough springs, at a chosen 2.2 g/cm³, so its chemistry is assumed, and a deposited film has more defects. The learned potential PET-MAD-S 1.6 then relaxed each, with or without a brief anneal, and kept whichever of 60 or more local disturbances lowered it, and r²SCAN+rVV10 relaxed it to zero stress. This case tried 5 of them, with their atoms relaxed again in VASP.", "check_against_measurements": "This case has no verdict of its own. r²SCAN+rVV10's medians, with zero-point energy, were compared with measurements by marks that were set beforehand. Plain, melt-quenched amorphous SiO₂ passes, against silica glass. For He, Ne, H₂, O₂, Ar and N₂ the barriers to diffusion are off by 0.11 eV (14%) on average, and the permeabilities, at 200 to 1,000 °C, by a factor of 5. With Kr too, the permeabilities' activation energies are off by 0.16 eV (19%). Ar's barriers are too high, and O₂'s and N₂'s too low. SiO₂ of ordinary density that was built by bond switching is too open: its permeabilities are about 30 times too high, and their activation energies just miss their mark of 25%. A looser set of four barriers to diffusion, whose real films may differ from these cells, is off by 44%, and misses its mark of 35%. He's in amorphous ZrSiO₄ is within 1%, and water's is too low by under 10% in SiO₂ and by about a quarter in porous SiCOH, but H₂'s in hydrogenated carbon is six times too high. Against membranes that probably have pores or defects, with no mark, the activation energies of He and H₂ in SiC:H are six to eight times too high, and in the most methylated SiCOH, He's is about 20% too high and CO₂'s a third of the measured one. So a deposited film may pass a gas far more easily than these cells do.", "known_errors": "These are of the barrier to permeation in r²SCAN+rVV10, with percentages of the values' mean size. A case's cells scatter by 0.42 eV (37%) on average, as a standard deviation, so a median of five is itself rough. In cells of 22 films, nearly all of light elements, eight k-points or single points in a second code (our DFT code) each moved it by under 0.01 eV (under 1%) on average. Relaxing at the final settings moved it by 0.02 eV (1%), mostly through one cell that fell by a fifth. In the learned potential, eight copies of the cell with one molecule lowered it by 0.04 eV (3%) on average, and by up to 0.12 eV, in the 20 that converged. A harder search from another seed gave the same value, to 0.03 eV, in 24 of 28 cells, a lower one in two, a higher one in one, and no path in one. ", "film_alone": {"atoms_in_a_cell": {"Si": 44, "O": 66}, "density_g_per_cm3": 2.21, "median_gap_at_Γ_eV": {"r²SCAN+rVV10": 3.02, "rev-vdW-DF2": 2.71, "PBE0-D3(BJ)": 4.58, "r²SCAN": 3.06}}, "definitions": "A cell's path is the lowest that was found on which the gas can go on without end, in any one direction, through the periodic film. A window is a narrow place between two voids, and a top is a maximum of the energy along a path. The barrier to permeation is the highest top's energy minus the free gas's, and is negative where the whole path lies below that. The barrier to diffusion is that top's energy minus the cell's lowest site's, for a gas that has come to equilibrium among the sites. The gas has to stay whole, with no new covalent bond, though it may bind to a metal's ion, and H₂O, NH₃, HF and H₂ to any cation. Nothing here includes pinholes, cracks, grain boundaries, pores wider than a cell or transport after a reaction, any of which can carry far more in a real film. The potential searched the windows, dropping any hop in which the gas reacts, and it alone shows that a path joins up. DFT converged those of its tops that could be the highest, and their rivals, and then relaxed to both sides of the highest. A ring is a loop of the film's bonds at that top. The gas is followed in straight lines from the top to the minima on both sides, and may cross the smallest ring well before or after the top, which counts only if that ring is still whole. A larger ring is also named if one was found around the gas at the top. A top's lowest vibration is taken for the one along the path, and is left out. The gas's vibrations are harmonic, with the film held. One whose force constant is negative or under 0.05 eV/Å² is listed as soft, and is raised to that wherever it's used. The film's strain energy is that of its atoms as they stand, with the gas taken away, minus the relaxed film's. Two of the film's atoms count as bonded up to 0.33 Å beyond their covalent radii's sum, but not a metal to a metal, Si or Ge, nor two cations that only share an edge. A bond is listed as broken or made only if their distance also changes by more than 0.5 Å.", "cells_with_a_value": 5, "median_barrier_to_permeation_eV": {"r²SCAN+rVV10": 0.22, "rev-vdW-DF2": 0.37, "PBE0-D3(BJ)": 0.32, "r²SCAN": 0.42}, "methods_with_dispersion_agree_on_that": {"on_the_sign": true, "spread_eV": 0.15, "as_a_percent_of_r²SCAN+rVV10's": 68}, "median_barrier_to_diffusion_eV": {"r²SCAN+rVV10": 0.89, "rev-vdW-DF2": 0.95, "PBE0-D3(BJ)": 0.91, "r²SCAN": 0.9}, "r²SCAN+rVV10's_medians_with_the_gas's_zero-point_energy_eV": {"permeation": 0.34, "diffusion": 0.91}, "rough_permeability": {"about": "By transition-state theory at each cell's highest top alone: (kT/h) × (q_top/q_gas) × exp(−E/kT) × L²/(3V) ÷ RT. E is the barrier to permeation with no zero-point energy, L the path's repeat and V the cell's volume. q_top is the partition function of the gas's vibrations there, less the lowest, and q_gas the free ideal gas's in a unit volume, both from the bottoms of their wells. Every method takes r²SCAN+rVV10's vibrations. For a dilute gas, the flux through a film is this times the difference in pressure, divided by the thickness. It leaves out other paths and tops, tunnelling, the film's own motion and any change in the film on heating. It's therefore uncertain by a power of ten at best, and by many where the barrier is high, the film is cold or the cells differ. At 25 °C the median cell's lowest site would be half full at about 1e2 Pa, above which the gas isn't dilute and this may not hold.", "median_log10_of_mol_per_m_s_Pa": {"25 °C": {"r²SCAN+rVV10": -21.1, "rev-vdW-DF2": -23.4, "PBE0-D3(BJ)": -22.6, "r²SCAN": -24.5}, "200 °C": {"r²SCAN+rVV10": -19.2, "rev-vdW-DF2": -20.6, "PBE0-D3(BJ)": -20.2, "r²SCAN": -21.4}, "400 °C": {"r²SCAN+rVV10": -18.2, "rev-vdW-DF2": -19.1, "PBE0-D3(BJ)": -18.9, "r²SCAN": -19.8}, "900 °C": {"r²SCAN+rVV10": -17.1, "rev-vdW-DF2": -17.4, "PBE0-D3(BJ)": -17.5, "r²SCAN": -18.0}}, "r²SCAN+rVV10's_in_each_cell": {"25 °C": [-25.1, -20.8, -21.1, -28.1, -13.1], "200 °C": [-21.8, -18.9, -19.2, -23.4, -13.9], "400 °C": [-20.0, -17.9, -18.2, -21.0, -14.2], "900 °C": [-18.1, -16.8, -17.1, -18.4, -14.4]}}, "by_cell": {"cell 1": {"search": "The potential tried 73 windows and relaxed 47 hops among 53 sites, in 38,328 force calls. The path repeats after 11.9 Å. DFT was run at 1 of its 5 tops, and at 2 of rival paths.", "highest_top": {"energy_above_the_free_gas_eV": {"r²SCAN+rVV10": 0.45, "rev-vdW-DF2": 0.6, "PBE0-D3(BJ)": 0.5, "r²SCAN": 0.65}, "r²SCAN+rVV10": {"it_is": "a converged saddle", "zero-point_energy_above_the_free_gas's_eV": 0.12, "gas's_wavenumbers_per_cm": [320, 340, 550, 560, 680, 1590, 3570, 3660], "gas's_bonds_Å": [0.971, 0.973], "nearest_contacts_Å": "H···O 1.64, H···O 1.72, O···Si 2.32, H···O 2.38, H···O 2.42, H···Si 2.47", "gas's_Bader_charge": -0.02, "from_its_centre_to_the_untouched_film's_nearest_atom_Å": 2.11, "film's_largest_move_Å": "O 0.48", "film's_strain_energy_eV": 0.55, "film's_bonds_changed": "none", "gas's_atoms_from_its_centre_Å": "O 0.01 -0.02 -0.06; H 0.41 -0.36 0.76; H -0.61 0.69 0.16", "film's_atoms_within_4_Å_of_that_centre": "Si -0.92 -1.64 -1.43; O -0.42 -2.41 -0.08; O -1.33 2.15 -0.04; O 1.43 -0.27 2.14; Si 0.14 -0.05 -2.69; O -0.12 1.51 -2.36; O -0.24 1.76 2.30; O -2.52 -1.20 -1.31; Si -1.13 2.52 -1.63; Si -0.68 2.90 1.26; Si 0.85 0.90 3.12; O 2.77 -1.85 0.49; O 1.76 -0.31 -2.89; Si 2.72 -1.23 1.99; Si -0.67 -3.59 0.97; O 0.60 3.76 0.76; O -0.39 -2.98 2.46"}}, "barrier_to_diffusion_eV": {"r²SCAN+rVV10": 1.1, "rev-vdW-DF2": 1.19, "PBE0-D3(BJ)": 1.08, "r²SCAN": 1.11}, "the_step_across_that_top_in_r²SCAN+rVV10": {"gas's_move_Å": 3.0, "film's_largest_move_Å": 0.6, "smallest_ring_found_that_the_gas_passes_through": "Si₈O₆", "top_above_the_minima_on_its_two_sides,_at_the_relaxations'_settings_eV": [0.94, 0.48]}}, "cell 2": {"search": "The potential tried 73 windows and relaxed 65 hops among 43 sites, in 42,970 force calls. The path repeats after 11.9 Å. DFT was run at 4 of its 7 tops, and at 6 of rival paths.", "highest_top": {"energy_above_the_free_gas_eV": {"r²SCAN+rVV10": 0.22, "rev-vdW-DF2": 0.37, "PBE0-D3(BJ)": 0.32, "r²SCAN": 0.42}, "r²SCAN+rVV10": {"it_is": "a converged saddle", "zero-point_energy_above_the_free_gas's_eV": 0.11, "gas's_wavenumbers_per_cm": [200, 290, 380, 640, 700, 1590, 3620, 3740], "gas's_bonds_Å": [0.97, 0.971], "nearest_contacts_Å": "H···O 1.67, H···O 2.05, H···O 2.35, H···Si 2.53, O···O 2.58, O···O 2.60", "gas's_Bader_charge": -0.01, "from_its_centre_to_the_untouched_film's_nearest_atom_Å": 2.29, "film's_largest_move_Å": "O 0.38", "film's_strain_energy_eV": 0.43, "film's_bonds_changed": "none", "gas's_atoms_from_its_centre_Å": "O 0.00 0.00 -0.07; H 0.34 0.66 0.57; H -0.39 -0.70 0.48", "film's_atoms_within_4_Å_of_that_centre": "O -1.17 -1.69 1.56; O -0.52 1.71 -1.93; O 1.95 0.37 -1.75; O -1.38 0.88 2.15; Si -1.97 1.63 -1.20; O 2.28 -1.75 0.00; Si 2.80 -0.33 -0.58; O 1.14 2.48 1.06; Si 0.86 1.20 -2.62; Si -1.99 2.08 1.16; O 2.97 0.67 0.68; O -2.69 0.20 -1.59; Si -2.06 -0.57 2.37; Si -0.23 -3.05 1.77; Si 2.67 2.06 1.44; Si -0.15 3.51 1.10; Si 1.79 -3.20 0.50; O 0.48 0.26 -3.86; O -3.55 -0.49 1.77"}}, "barrier_to_diffusion_eV": {"r²SCAN+rVV10": 0.89, "rev-vdW-DF2": 0.95, "PBE0-D3(BJ)": 0.91, "r²SCAN": 0.9}, "the_step_across_that_top_in_r²SCAN+rVV10": {"gas's_move_Å": 2.9, "film's_largest_move_Å": 0.3, "smallest_ring_found_that_the_gas_passes_through": "Si₇O₅", "top_above_the_minima_on_its_two_sides,_at_the_relaxations'_settings_eV": [0.72, 0.05]}}, "cell 3": {"search": "The potential tried 72 windows and relaxed 40 hops among 47 sites, in 31,473 force calls. The path repeats after 12.2 Å. DFT was run at 3 of its 6 tops, and at 2 of rival paths.", "highest_top": {"energy_above_the_free_gas_eV": {"r²SCAN+rVV10": 0.21, "rev-vdW-DF2": 0.28, "PBE0-D3(BJ)": 0.3, "r²SCAN": 0.41}, "r²SCAN+rVV10": {"it_is": "a converged saddle", "zero-point_energy_above_the_free_gas's_eV": 0.13, "gas's_wavenumbers_per_cm": [260, 370, 570, 640, 720, 1650, 3530, 3610], "gas's_bonds_Å": [0.974, 0.975], "nearest_contacts_Å": "H···O 1.60, H···O 1.79, O···Si 2.36, H···O 2.46, H···Si 2.46, H···O 2.52", "gas's_Bader_charge": -0.03, "from_its_centre_to_the_untouched_film's_nearest_atom_Å": 1.92, "film's_largest_move_Å": "O 0.62", "film's_strain_energy_eV": 0.7, "film's_bonds_changed": "none", "gas's_atoms_from_its_centre_Å": "O 0.00 -0.07 -0.01; H 0.29 0.64 -0.62; H -0.37 0.40 0.76", "film's_atoms_within_4_Å_of_that_centre": "Si 1.78 -1.54 0.50; O 0.86 -1.44 1.85; O 0.39 1.55 -1.94; O -1.03 0.43 2.43; O 0.81 -1.01 -2.56; Si 1.01 -2.26 -1.51; O 2.88 -0.34 0.18; O -0.61 2.88 0.10; Si -0.40 -1.08 2.82; Si 0.11 0.36 -3.05; Si -0.10 3.03 -1.43; O -0.35 -3.15 -1.44; O -1.49 0.12 -3.23; O -1.71 -3.21 0.87; Si -2.36 1.32 2.78; Si -1.75 -3.48 -0.73; O -3.89 -0.76 0.14"}}, "barrier_to_diffusion_eV": {"r²SCAN+rVV10": 0.86, "rev-vdW-DF2": 0.82, "PBE0-D3(BJ)": 0.85, "r²SCAN": 0.87}, "the_step_across_that_top_in_r²SCAN+rVV10": {"gas's_move_Å": 2.4, "film's_largest_move_Å": 0.6, "smallest_ring_found_that_the_gas_passes_through": "Si₇O₆", "top_above_the_minima_on_its_two_sides,_at_the_relaxations'_settings_eV": [0.69, 0.09]}}, "cell 4": {"search": "The potential tried 72 windows and relaxed 32 hops among 48 sites, in 30,128 force calls. The path repeats after 16.6 Å. DFT was run at 2 of its 7 tops, and at 2 of rival paths.", "highest_top": {"energy_above_the_free_gas_eV": {"r²SCAN+rVV10": 0.65, "rev-vdW-DF2": 0.71, "PBE0-D3(BJ)": 0.76, "r²SCAN": 0.86}, "r²SCAN+rVV10": {"it_is": "a converged saddle", "zero-point_energy_above_the_free_gas's_eV": 0.12, "gas's_wavenumbers_per_cm": [310, 340, 390, 410, 680, 1610, 3660, 3810], "gas's_bonds_Å": [0.968, 0.971], "nearest_contacts_Å": "H···O 1.79, H···O 2.24, O···O 2.50, O···O 2.53, H···O 2.56, O···Si 2.62", "gas's_Bader_charge": 0.0, "from_its_centre_to_the_untouched_film's_nearest_atom_Å": 2.13, "film's_largest_move_Å": "O 0.34", "film's_strain_energy_eV": 0.56, "film's_bonds_changed": "none", "gas's_atoms_from_its_centre_Å": "O -0.03 0.06 0.01; H -0.34 -0.71 -0.49; H 0.84 -0.19 0.37", "film's_atoms_within_4_Å_of_that_centre": "O 1.80 0.45 -1.55; O -0.94 -0.73 2.24; O -2.44 0.71 0.17; O -0.99 1.16 -2.12; O 1.79 -0.36 1.88; Si 0.62 1.52 -2.06; Si -1.96 0.47 1.72; Si -2.44 1.28 -1.35; Si 0.56 -0.80 2.90; O -1.26 1.83 2.26; Si 3.40 0.55 -1.23; O 3.72 -0.23 0.16; Si 3.42 -0.46 1.73; Si 0.98 3.59 -1.03"}}, "barrier_to_diffusion_eV": {"r²SCAN+rVV10": 1.32, "rev-vdW-DF2": 1.28, "PBE0-D3(BJ)": 1.33, "r²SCAN": 1.32}, "the_step_across_that_top_in_r²SCAN+rVV10": {"gas's_move_Å": 6.5, "film's_largest_move_Å": 0.1, "smallest_ring_found_that_the_gas_passes_through": "Si₆O₆", "top_above_the_minima_on_its_two_sides,_at_the_relaxations'_settings_eV": [1.23, 1.32]}}, "cell 5": {"search": "The potential tried 71 windows and relaxed 35 hops among 52 sites, in 22,660 force calls. The path repeats after 12.1 Å. DFT was run at 5 of its 9 tops, and at 0 of rival paths.", "highest_top": {"energy_above_the_free_gas_eV": {"r²SCAN+rVV10": -0.21, "rev-vdW-DF2": -0.1, "PBE0-D3(BJ)": -0.14, "r²SCAN": -0.03}, "r²SCAN+rVV10": {"zero-point_energy_above_the_free_gas's_eV": 0.09, "gas's_wavenumbers_per_cm": [180, 230, 320, 420, 530, 1620, 3700, 3800], "gas's_bonds_Å": [0.967, 0.969], "nearest_contacts_Å": "H···O 1.76, H···O 1.88, O···O 2.73, H···Si 2.77, H···O 2.89, H···Si 2.90", "gas's_Bader_charge": -0.03, "from_its_centre_to_the_untouched_film's_nearest_atom_Å": 2.52, "film's_largest_move_Å": "O 0.24", "film's_strain_energy_eV": 0.13, "film's_bonds_changed": "none", "gas's_atoms_from_its_centre_Å": "O -0.03 -0.03 0.05; H -0.41 0.19 -0.81; H 0.90 0.22 -0.02", "film's_atoms_within_4_Å_of_that_centre": "O -1.53 0.36 -2.15; O -0.23 -1.81 2.11; O 2.70 0.53 -0.47; O 0.64 0.69 2.88; O -2.63 -1.12 1.11; Si -1.68 -2.35 1.58; O -3.13 1.14 -0.19; Si 0.37 -0.86 3.26; Si -2.73 1.41 -1.72; O 2.30 2.21 1.56; Si 3.09 -0.06 -1.94; O 2.08 0.63 -2.97; O -1.39 -3.40 0.37; Si 3.43 1.47 0.65; Si -1.72 -0.80 -3.29; Si -3.71 0.05 0.88; O 2.92 -1.66 -1.89; Si 1.72 1.87 3.03"}}, "barrier_to_diffusion_eV": {"r²SCAN+rVV10": 0.44, "rev-vdW-DF2": 0.43, "PBE0-D3(BJ)": 0.4, "r²SCAN": 0.41}, "the_step_across_that_top_in_r²SCAN+rVV10": {"gas's_move_Å": 3.2, "film's_largest_move_Å": 0.1, "smallest_ring_found_that_the_gas_passes_through": "Si₁₀O₉", "top_above_the_minima_on_its_two_sides,_at_the_relaxations'_settings_eV": [0.08, 0.25]}}}, "run_times": ["r²SCAN+rVV10 relaxation and vibrations of the free gas, in VASP (3 atoms): 507 s on 16 vCPUs (Intel Xeon).", "single points in r²SCAN+rVV10, then rev-vdW-DF2, then r²SCAN, then PBE0-D3(BJ), in VASP, 16 runs (3 to 113 atoms): 158 to 2,349 s each on 16 vCPUs (AMD EPYC, Intel Xeon).", "r²SCAN+rVV10 relaxation of the film alone, in VASP, 8 runs (110 atoms): 192 to 427 s each on 16 vCPUs (AMD EPYC, Intel Xeon).", "the search for sites and paths with the learned potential PET-MAD-S 1.6, 5 runs (113 atoms): 3,063 to 6,453 s each on 16 vCPUs (AMD EPYC).", "r²SCAN+rVV10 relaxation of the gas at a site, in VASP, 20 runs (113 atoms): 166 to 497 s each on 16 vCPUs (AMD EPYC, Intel Xeon).", "r²SCAN+rVV10 search for the saddle at a top, in VASP, 27 runs (113 atoms): 379 to 2,249 s each on 16 vCPUs (AMD EPYC, Intel Xeon).", "r²SCAN+rVV10 relaxations from both sides of the highest top, in VASP, 5 runs (113 atoms): 1,289 to 2,209 s each on 16 vCPUs (AMD EPYC, Intel Xeon).", "single points in r²SCAN+rVV10, in VASP, 10 runs (110 atoms): 294 to 512 s each on 16 vCPUs (AMD EPYC, Intel Xeon).", "r²SCAN+rVV10 vibrations of the gas in the held film, in VASP, 10 runs (113 atoms): 937 to 1,539 s each on 16 vCPUs (AMD EPYC, Intel Xeon)."]}